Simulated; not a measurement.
{"formula": "AlF3", "space_group": "Cmcm", "property": "Seebeck coefficient against doping and temperature", "of": {"carriers": "electrons"}, "method": {"name": "Boltzmann equation at a constant relaxation time, on HSE06's bands with spin–orbit coupling, as our own script fitted them to its levels and r²SCAN's", "program": "The DFT code and BoltzTraP2 26.3.1"}, "notes": ["BoltzTraP2 interpolated the bands from 125 k-points that symmetry leaves distinct, and misses further points near the edges by about 1 meV.", "Each mass is that of one parabolic band with as many electrons and the same conductivity or Seebeck coefficient.", "The values without an axis are for grains of all orientations side by side.", "While one sign of carrier conducts, the coefficient depends on how the relaxation time changes with energy, and not on its length. The second set of values has scattering in proportion to the density of states, which in doped crystals missed measurements by more, nearly always falling short, and sometimes had the wrong sign.", "The highest power factor is sought among the dopings of 10¹⁷ to 10²¹ per cm³ that give the coefficient the carriers' own sign, and leave the Fermi level within 0.5 eV of the gap.", "Doping only moves the Fermi level in the static crystal's bands, which is crude at 10²¹ per cm³. Phonon drag and polarons are left out, and whether the crystal can be so doped or so heated isn't calculated.", "The remaining notes are on the crystal's structure and ground state.", "A real form can lie above another if it is made at high pressure or temperature. DFT can also misrank two forms, as r²SCAN puts rutile above anatase, and hcp Co above bcc.", "The gap of a halide in r²SCAN is typically 25 to 35% too narrow, by our tests."], "caution": "Some of these results are doubtful; see the notes after them.", "structure": {"cell": {"a": 6.927, "b": 11.936, "c": 7.083}, "sites": [["Al", "4a", 0, 0, 0], ["Al", "8d", 0.25, 0.25, 0], ["F", "4c", 0, 0.0274, 0.25], ["F", "8f", 0, 0.2861, 0.0355], ["F", "8g", 0.2223, 0.7269, 0.25], ["F", "16h", 0.1841, 0.1051, 0.5313]], "relaxed_in": "r²SCAN", "starting_structure": "a measured one from the Crystallography Open Database"}, "values": {"net_doping_per_cm3": [1e+18, 1e+19, 1e+20, 1e+21], "seebeck_coefficient_microvolt_per_K": {"300 K": [-424, -231, -78, null], "600 K": [-513, -317, -138, null], "900 K": [-566, -369, -182, null]}, "seebeck_coefficient_with_scattering_by_density_of_states_microvolt_per_K": {"300 K": [-376, -189, -53, null], "600 K": [-467, -272, -103, null], "900 K": [-519, -323, -142, null]}, "seebeck_coefficient_by_axis_microvolt_per_K": {"a": {"300 K": [-424, -231, -78, null], "600 K": [-513, -317, -138, null], "900 K": [-566, -369, -182, null]}, "b": {"300 K": [-424, -231, -78, null], "600 K": [-513, -317, -138, null], "900 K": [-566, -369, -182, null]}, "c": {"300 K": [-424, -231, -78, null], "600 K": [-513, -317, -138, null], "900 K": [-566, -369, -182, null]}}, "conductivity_over_relaxation_time_1e18_per_ohm_m_s": {"300 K": [0.048, 0.48, 4.7, null], "600 K": [0.047, 0.47, 4.7, null], "900 K": [0.047, 0.47, 4.6, null]}, "conductivity_over_relaxation_time_by_axis_1e18_per_ohm_m_s": {"a": {"300 K": [0.048, 0.48, 4.8, null], "600 K": [0.048, 0.48, 4.7, null], "900 K": [0.047, 0.47, 4.6, null]}, "b": {"300 K": [0.048, 0.48, 4.7, null], "600 K": [0.048, 0.48, 4.7, null], "900 K": [0.047, 0.47, 4.7, null]}, "c": {"300 K": [0.048, 0.48, 4.7, null], "600 K": [0.047, 0.47, 4.6, null], "900 K": [0.046, 0.46, 4.6, null]}}, "fermi_level_above_the_conduction_band_bottom_eV": {"300 K": [-0.06, 0.0, 0.13, null], "600 K": [-0.18, -0.05, 0.11, null], "900 K": [-0.32, -0.13, 0.08, null]}, "conductivity_mass_in_electron_masses": {"300 K": [0.59, 0.59, 0.6, null], "600 K": [0.59, 0.59, 0.6, null], "900 K": [0.6, 0.6, 0.61, null]}, "seebeck_mass_in_electron_masses": {"300 K": [0.58, 0.58, 0.58, null], "600 K": [0.58, 0.58, 0.59, null], "900 K": [0.59, 0.59, 0.59, null]}, "highest_power_factor_over_relaxation_time_1e10_W_per_m_K2_s": {"300 K": 3.2, "600 K": 8.9, "900 K": 16}, "doping_at_that_power_factor_per_cm3": {"300 K": 4e+19, "600 K": 1e+20, "900 K": 2e+20}, "seebeck_coefficient_at_that_power_factor_microvolt_per_K": {"300 K": -130, "600 K": -131, "900 K": -132}, "gap_of_these_bands_eV": 10.26}, "ground_state": {"method": "r²SCAN", "program": "dft", "energy_above_hull_meV_per_atom": 8, "magnetic_order": "none"}, "notes_on_the_results": {"notes": ["The bands are r²SCAN's, corrected by a fit to HSE06's own levels at 38 k-points. Near the edges the fit misses a point that is left out of it by about 2 meV, on average.", "The bands have a gap of 10.26 eV, against a gap of 8.91 eV in r²SCAN with spin–orbit coupling.", "Within 0.3 eV of their bottom, the conduction bands have minima at Γ (one valley).", "A null Seebeck coefficient at one doping is where the Fermi level would lie over 0.5 eV beyond the gap, which wasn't calculated.", "The remaining notes are on the crystal's structure and ground state.", "The crystal lies 8 meV per atom above another structure of this formula, a measured one (COD 1000467) in space group R-3c."], "on_the_method": {"known_error": "In our only tests with gaps over 1 eV in r²SCAN, on three oxides and TiCoSb, whose gaps reach 2.2 eV, it fell short of all 14 measured coefficients, typically by a third."}}, "run_times": {"this_property": ["r²SCAN+SOC single point with band energies, 4 runs (24 atoms, 36 k-points): from 11 s (bands at 8 k-points) to 45 s (bands at 99 k-points) on 16 vCPUs (AMD EPYC), summing to 1.7 min.", "Gaussian-process model of a hybrid's correction to the bands, 3 runs: 2 s each on 4 vCPUs (Intel Xeon), summing to 6 s.", "HSE06+SOC single point with band energies, 4 runs (24 atoms, 3×3×3 k-mesh, light settings): from 54 s (bands at 6 k-points) to 85 s (bands at 9 k-points) on 32 vCPUs (AMD EPYC), summing to 4.6 min.", "BoltzTraP2, band interpolation and Boltzmann transport (24 atoms, 26 bands, 125 irreducible k-points): 6 s on 4 vCPUs (Intel Xeon).", "BoltzTraP2, band interpolation and search for valleys (24 atoms, 26 bands, 125 irreducible k-points): 2 s on 4 vCPUs (Intel Xeon).", "Together these used 2.9 vCPU-hours."]}}